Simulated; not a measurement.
{"formula": "Dy2B4C", "space_group": "Immm", "property": "Bader charges", "method": {"name": "r²SCAN, with Bader's analysis of the density", "program": "our DFT code", "known_error": "In our tests on ten compounds of lanthanides with 4f in the core, our DFT code's charge on the lanthanide was 0.03 to 0.08 e higher than VASP's, and no other element's differed by more."}, "notes": ["Sites are numbered by element in the order of the structure's list, and are given only where an element's atoms differ by 0.05 e or more.", "A Bader charge is not an oxidation state: in a salt it's usually smaller, and in an alloy it also counts how the atoms share the space.", "Our own script averages the atoms' charges, and gives any maximum of the density on a bond between two like atoms of a non-metal or metalloid to those atoms.", "Electrons between the atoms, as in an electride, count as an atom's unless the density has a maximum there.", "The remaining notes are on the crystal's structure and ground state.", "Dy is calculated as trivalent, with its 4f electrons held in the core, so their moment and levels are left out. Its PAW file is pslibrary's, regenerated with an added f projector that was set by agreement with VASP."], "values": {"mean_charges_e": {"Dy": 1.63, "B": -0.19, "C": -2.51}, "charges_of_unlike_sites_e": {"B1": -0.66, "B2": 0.28}, "mean_basin_volumes_Å3": {"Dy": 14.5, "B": 9.7, "C": 13.1}}, "structure": {"cell": {"a": 3.274, "b": 6.57, "c": 7.534}, "sites": [["Dy", "4i", 0, 0, 0.234], ["B", "4g", 0, 0.3656, 0], ["B", "4h", 0, 0.2734, 0.5], ["C", "2b", 0, 0.5, 0.5]], "relaxed_in": "r²SCAN", "starting_structure": "a calculated one from the Materials Project"}, "ground_state": {"method": "r²SCAN", "program": "our DFT code", "energy_above_hull_meV_per_atom": 0, "magnetic_order_without_4f_moments": "none"}, "run_times": {"this_property": ["Our DFT code, r²SCAN single point with Bader charges (7 atoms, 1,152 k-points): 15 s on 4 vCPUs (AMD EPYC)."]}}